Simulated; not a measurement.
{"formula": "SiO2", "space_group": "P3_221", "property": "point defect", "of": {"defect": "Bi on Si's site"}, "method": {"name": "r²SCAN supercell at one k-point, searched from several starting structures in PBEsol, relaxed in VASP, given its energies by single points in our DFT code, corrected for its size, and set against HSE06's band edges, with VASP's changes of energy in a larger supercell of 162 atoms", "program": "VASP 6.6.1 for the supercells' structures, with our DFT code for their energies, our DFT code for the band edges and the permittivity, and pydefect 0.10.1 for the correction", "known_error": "This sort of defect wasn't checked systematically, but donors' levels deeper than 0.1 eV were 0.4 eV from measured ones on average, and anion vacancies' 0.6 eV, and localised holes were up to 0.8 eV too deep; formation energies were 0.5 eV off for Schottky and Frenkel pairs, nearly all in halides, and a like calculation of neutral oxygen vacancies was 0.8 eV off; those tests had no larger supercell. All those tests but the oxygen vacancies' had VASP's energies for the supercells, and not our DFT code's. The cells weren't relaxed again in our DFT code, which would usually change the energies only slightly."}, "notes": ["Charges from +1 to −1 were calculated, in a supercell of 72 atoms whose images lie 9.8 Å apart. There, at one mean-value k-point, away from Γ, VASP relaxed ten defect structures with PBEsol, and then, with r²SCAN, the best at each charge that the defect held. A relaxation stops, often at its first step in the second functional, once it is predicted to gain under 4 meV more in the first or 8 meV in the second, and that gain is counted. One that runs out of steps may have up to 50 meV left. The size correction (after Kumagai and Oba) uses a static permittivity of 4.4 to 4.6 by axis.", "Spin–orbit coupling is left out, and could move a level in the 6p shell of Bi by half an eV or more, though hardly one in its 6s shell.", "The remaining notes are on the crystal's structure and ground state.", "The gap in r²SCAN is typically 20 to 30% too narrow, by our tests."], "caution": "Some of these results are doubtful; see the notes after them.", "values": {"host_band_gap_eV": 7.78, "stable_charges": [1, 0, -1], "transition_levels": [{"charges": "+1/0", "above_valence_band_eV": null, "below_conduction_band_eV": null}, {"charges": "0/-1", "above_valence_band_eV": 3.97, "below_conduction_band_eV": 3.81, "kind": "hole localised at the defect"}], "formation_energy_with_fermi_level_at_valence_band_top_eV": {"+1": 1.15, "0": 2.75, "-1": 6.71}, "formation_energy_with_fermi_level_in_mid_gap_eV": 2.75, "growth_for_these_energies": {"favours_the_defect": "most", "chemical_potentials_from_elements_at_0_K_eV": {"Bi": -1.9, "Si": -6.86}, "in_equilibrium_with": ["O₂ gas at 1000 K and 1 bar", "solid Bi₄Si₃O₁₂ from the Materials Project"]}, "unpaired_electrons": {"+1": 0, "0": 1, "-1": 0}}, "structure": {"cell": {"a": 4.923, "c": 5.418}, "sites": [["Si", "3a", 0.4693, 0, "2/3"], ["O", "6c", 0.1448, 0.7315, 0.5483]], "relaxed_in": "r²SCAN", "starting_structure": "a measured one from the Crystallography Open Database"}, "ground_state": {"method": "r²SCAN", "program": "our DFT code", "energy_above_hull_meV_per_atom": 0, "magnetic_order": "none"}, "notes_on_the_results": {"notes": ["Aligned by the mean electrostatic potential, HSE06's valence-band top lies 0.88 eV below r²SCAN's, and its conduction-band bottom 0.30 eV above r²SCAN's, whose gap is 6.60 eV with the supercell's settings. Unless it is said below, a deep level stays put while those edges move, so its depth changes by that edge's shift.", "The formation energies and levels are from single points in our DFT code with r²SCAN, at the same k-point, on the structures that VASP relaxed: the perfect cell's and the defect's at charges of +1, 0 and −1, and also as the trapped hole distorts it. The elements' energies are our DFT code's too, as the chemical potentials are. The structures, the spins, the orbitals that decide which states count, the changes in the larger supercell and the relaxation that follows a capture are VASP's. So are r²SCAN's own gap and band edges above, and the energy by which the perfect crystal traps a carrier, which therefore compares only roughly with the energies here.", "With r²SCAN, VASP also relaxed the states that are stable or nearly so in a larger supercell, of 162 atoms whose images lie 13.8 Å apart, and corrected them likewise. That changed their energies by −0.01 eV at +1, −0.14 eV at 0 with the hole trapped and −0.14 eV at −1. The results include those changes, while the structures, the relaxation that follows a capture and any other state's energy are the first cell's. Counting from the valence-band top, the first cell alone gave (+1/0) unsettled at 1.73 eV; (0/−1) at 3.96 eV. A still larger cell might move the formation energy by up to as much again, either way.", "The level (+1/0) isn't settled, since if the localised hole comes out too deep, it comes out too near the valence band. The crossing (+1/−1) doesn't depend on that, and lies 2.78 eV above the valence-band top. At the level (0/−1) the hole is localised on and around one O (one with 1 Bi and 1 Si neighbours). Its energy is taken from the orbital that it empties, in the distorted cell with that orbital filled, since r²SCAN would spread it out, and moves with the valence-band top from r²SCAN to HSE06.", "At a charge of +1, it has 4 O at 1.99 Å, where Si had 4 O at 1.61 Å. At a charge of −1, it has 4 O at 2.13 to 2.26 Å, where Si had 4 O at 1.61 Å, and lies 0.5 Å off the site, and one O atom has moved 1.0 Å away from the defect's site. At a charge of 0 the defect has the localised hole. 26% of its orbital is on one O, with 26% on one Bi and 40% in all on three more O nearby. The first O's bond to Si, of 1.58 Å, lengthens by 0.04 Å, and its bond to Bi, of 2.26 Å, shortens by 0.14 Å.", "The following capture's numbers are only for information, and aren't settled, since the carrier is loosely trapped, and in GaN such a one's emission came out 0.8 eV too low. At a charge of 0 the defect can capture an electron from the conduction-band bottom, which frees 3.81 eV. The atoms then move, by 3.3 amu^½ Å in mass-weighted distance, and give 1.06 eV to phonons, so the emission peaks at 2.76 eV. Of that relaxation, 0.40 eV is the correction for the cell's size, mostly for the ions' polarisation beyond it. The motion and its forces are only those within the cell. By the forces that set off that motion, the phonons' mean energy is 97 meV, and so the Huang–Rhys factor is 11. That makes the band 0.75 eV wide at half its height in the cold, and 0.77 eV at 300 K. The two states' parabolas cross 1.8 eV up, which is the classical barrier to capture without light. Any error in HSE06's gap passes into these energies.", "By this method a hole also traps itself in the perfect crystal, by 0.68 eV, so no more than the rest of its depth binds it to the defect.", "These numbers aren't settled, and are only for information. Counted from the valence-band top, the runs put the level (+1/0) at 1.59 eV.", "O₂ is taken as no richer than at 1000 K and 1 bar, and all else is at 0 K. With the Fermi level less than 1.07 eV below the conduction-band bottom its energy is below zero, so it would form until it had pushed the Fermi level back. The supercell's shape and volume were held, and the strain around this Bi reaches its images, so the formation energies may be too high or too low.", "In GaN, two holes that spread as far over their neighbours as this one still came out about 0.2 eV too deep in the larger supercell. The charge 0 may not be stable, since its hole moves with a band edge that may lie far beyond HSE06's. Only the nearest neighbours are listed, so longer bonds may be left out. HSE06 often makes so wide a gap too narrow, by a few tenths of an eV or, in the widest, by over 2 eV, so levels may lie further from one edge or both than is given, and one just inside the true gap may be missed. The edges' error also passes into the formation energies of charged states, and of those with a shallow or localised carrier."]}, "run_times": {"this_property": ["Our DFT code, r²SCAN single point, 6 runs: from 3 s (9 atoms, 5×5×5 k-mesh) to 33 s (72 atoms, 1 k-point, spin-polarised) on 4 vCPUs, summing to 93 s.", "Our DFT code, HSE06 single point with band energies (9 atoms, 4×4×4 k-mesh, bands at 3 k-points): 11 s on 16 vCPUs (AMD EPYC).", "Our DFT code, r²SCAN single point with band energies, 2 runs (9 atoms, 180 k-points): 4 s (bands at 4 k-points) and 6 s (bands at 18 k-points) on 4 vCPUs.", "Our DFT code, r²SCAN DFPT Γ-point phonons, permittivity and Born charges with their ground state (9 atoms, 5×5×5 k-mesh, further k-points of its own for the field's response): 11 s on 16 vCPUs (AMD EPYC).", "pydefect, finite-size charge corrections, 20 runs: 2 to 3 s each on 4 vCPUs (AMD EPYC), summing to 49 s.", "Its runs, timed or not, include those on the perfect crystal, and any on an element, but not those behind its hull of competing phases."]}}